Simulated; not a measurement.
{"formula": "K3Bi3PuS8", "space_group": "R-3m", "property": "Bader charges", "method": {"name": "r²SCAN+rVV10, with Bader's analysis of the density", "program": "our DFT code", "known_error": "In our tests on over 100 crystals, our DFT code's and VASP's mean charges of an element differed by 0.01 e in the median, and by about 0.3 e at most, in perchlorates, where our DFT code's match a calculation with all the electrons."}, "notes": ["A Bader charge is not an oxidation state: in a salt it's usually smaller, and in an alloy it also counts how the atoms share the space.", "Our own script averages the atoms' charges, and gives any maximum of the density on a bond between two like atoms of a non-metal or metalloid to those atoms.", "The values leave out spin–orbit coupling.", "The remaining notes are on the crystal's structure and ground state.", "A partly filled 5f shell has several states in r²SCAN, and a calculation can end in one that is up to 0.1 eV per atom above the lowest, with another gap and another ranking of the magnetic orders.", "r²SCAN puts the filled 5f levels of plutonium too high and the empty ones too low, so the real gap may be much wider than r²SCAN's.", "r²SCAN+rVV10 can choose the wrong magnetic order, or give one to a crystal that really has none."], "caution": "The crystal's structure or ground state is in some doubt; see the notes after the results.", "values": {"mean_charges_e": {"K": 0.82, "Bi": 1.39, "Pu": 1.94, "S": -1.07}, "mean_basin_volumes_Å3": {"K": 21.5, "Bi": 22.1, "Pu": 18.9, "S": 32.9}}, "structure": {"cell": {"a": 8.115, "c": 22.317}, "sites": [["K", "9d", 0.5, 0, 0.5], ["Bi", "9e", 0.5, 0, 0], ["Pu", "3a", 0, 0, 0], ["S", "6c", 0, 0, 0.2622], ["S", "18h", 0.1597, 0.8403, 0.0678]], "relaxed_in": "r²SCAN+rVV10", "starting_structure": "a calculated one from the Alexandria database"}, "ground_state": {"method": "r²SCAN+rVV10", "program": "our DFT code", "energy_above_hull_meV_per_atom": 19, "magnetic_order": "antiferromagnetic", "kind_of_order_is_decided_in_this_method": false}, "notes_on_the_results": {"notes": ["The basins leave out 3% of the cell, where the density is under 0.001 electrons per bohr³.", "The remaining notes are on the crystal's structure and ground state.", "The ground state's moments on plutonium are the spins alone, without the orbital moments that spin–orbit coupling brings. The real moments on plutonium, and their order, may be quite different, or they may vanish.", "The magnetic order is undecided, since the lowest states are too close to rank with confidence.", "The ground state's band edges weren't searched for again with spin–orbit coupling, so its gap with that may be too wide."]}, "run_times": {"this_property": ["Our DFT code, r²SCAN+rVV10 single point with Bader charges (30 atoms, 64 k-points, spin-polarised): 2.2 min on 16 vCPUs (Intel Xeon)."]}}